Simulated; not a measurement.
{"formula": "C15H9BrN2O3S", "space_group": "P-1", "property": "electric field gradients and quadrupole couplings", "method": {"name": "r²SCAN+rVV10", "program": "dft", "known_error": "In our tests on 74 crystals, 83 quadrupole couplings of various elements lay typically 10% from the measured ones, and within 25% four times in five, though small ones can be far off."}, "notes": ["The gradients are for atoms at rest. Vzz is the tensor's principal value of largest size. A coupling is the size of eQVzz/h, for the isotope's tabulated quadrupole moment Q (Stone, IAEA, INDC(NDS)-0833, 2021). A site's number counts its element's sites in the structure's order.", "Our tests had no ²H, and no ¹⁴N in a molecule. Where water or a CH₃, NH₃ or NH₄ group turns, a measured coupling is an average, and can be far smaller.", "The remaining notes are on the crystal's structure and ground state.", "In a crystal of molecules, the gap in r²SCAN+rVV10 was typically 35 to 45% narrower than by G₀W₀ in our tests."], "caution": "Some of these results are doubtful; see the notes after them.", "values": {"sites": {"C1": {"Vzz_1e21_V_per_m2": 2.17, "asymmetry": 0.33}, "C2": {"Vzz_1e21_V_per_m2": 3.39, "asymmetry": 0.26}, "C3": {"Vzz_1e21_V_per_m2": 1.05, "asymmetry": 0.91}, "C4": {"Vzz_1e21_V_per_m2": -2.18, "asymmetry": 0.05}, "C5": {"Vzz_1e21_V_per_m2": 3.11, "asymmetry": 0.04}, "C6": {"Vzz_1e21_V_per_m2": -2.54, "asymmetry": 0.17}, "C7": {"Vzz_1e21_V_per_m2": 2.44, "asymmetry": 0.36}, "C8": {"Vzz_1e21_V_per_m2": -2.98, "asymmetry": 0.75}, "C9": {"Vzz_1e21_V_per_m2": 4.68, "asymmetry": 0.11}, "C10": {"Vzz_1e21_V_per_m2": -2.19, "asymmetry": 0.45}, "C11": {"Vzz_1e21_V_per_m2": -3.41, "asymmetry": 0.25}, "C12": {"Vzz_1e21_V_per_m2": 3.32, "asymmetry": 0.25}, "C13": {"Vzz_1e21_V_per_m2": 2.56, "asymmetry": 0.25}, "C14": {"Vzz_1e21_V_per_m2": 2.99, "asymmetry": 0.09}, "C15": {"Vzz_1e21_V_per_m2": 3.15, "asymmetry": 0.26}, "H1": {"Vzz_1e21_V_per_m2": 2.68, "asymmetry": 0.03, "isotope": "2H", "quadrupole_coupling_size_MHz": 0.185, "highest_NQR_line_MHz": 0.14}, "H2": {"Vzz_1e21_V_per_m2": 2.87, "asymmetry": 0.05, "isotope": "2H", "quadrupole_coupling_size_MHz": 0.199, "highest_NQR_line_MHz": 0.152}, "H3": {"Vzz_1e21_V_per_m2": 2.85, "asymmetry": 0.05, "isotope": "2H", "quadrupole_coupling_size_MHz": 0.197, "highest_NQR_line_MHz": 0.15}, "H4": {"Vzz_1e21_V_per_m2": 2.68, "asymmetry": 0.03, "isotope": "2H", "quadrupole_coupling_size_MHz": 0.185, "highest_NQR_line_MHz": 0.14}, "H5": {"Vzz_1e21_V_per_m2": 2.83, "asymmetry": 0.07, "isotope": "2H", "quadrupole_coupling_size_MHz": 0.196, "highest_NQR_line_MHz": 0.15}, "H6": {"Vzz_1e21_V_per_m2": 2.79, "asymmetry": 0.05, "isotope": "2H", "quadrupole_coupling_size_MHz": 0.193, "highest_NQR_line_MHz": 0.147}, "H7": {"Vzz_1e21_V_per_m2": 2.87, "asymmetry": 0.06, "isotope": "2H", "quadrupole_coupling_size_MHz": 0.198, "highest_NQR_line_MHz": 0.152}, "H8": {"Vzz_1e21_V_per_m2": 2.87, "asymmetry": 0.06, "isotope": "2H", "quadrupole_coupling_size_MHz": 0.199, "highest_NQR_line_MHz": 0.152}, "H9": {"Vzz_1e21_V_per_m2": 2.77, "asymmetry": 0.06, "isotope": "2H", "quadrupole_coupling_size_MHz": 0.191, "highest_NQR_line_MHz": 0.146}, "O1": {"Vzz_1e21_V_per_m2": -22.3, "asymmetry": 0.64, "isotope": "17O", "quadrupole_coupling_size_MHz": 13.8, "highest_NQR_line_MHz": 3.88}, "O2": {"Vzz_1e21_V_per_m2": -17.5, "asymmetry": 0.28, "isotope": "17O", "quadrupole_coupling_size_MHz": 10.8, "highest_NQR_line_MHz": 3.2}, "O3": {"Vzz_1e21_V_per_m2": -21.9, "asymmetry": 0.71, "isotope": "17O", "quadrupole_coupling_size_MHz": 13.5, "highest_NQR_line_MHz": 3.76}, "N1": {"Vzz_1e21_V_per_m2": -8.48, "asymmetry": 0.23, "isotope": "14N", "quadrupole_coupling_size_MHz": 4.19, "highest_NQR_line_MHz": 3.39}, "N2": {"Vzz_1e21_V_per_m2": -2.43, "asymmetry": 0.07, "isotope": "14N", "quadrupole_coupling_size_MHz": 1.2, "highest_NQR_line_MHz": 0.922}, "S": {"Vzz_1e21_V_per_m2": 15.7, "asymmetry": 0.64, "isotope": "33S", "quadrupole_coupling_size_MHz": 26.3, "highest_NQR_line_MHz": 14.0}, "Br": {"Vzz_1e21_V_per_m2": 75.4, "asymmetry": 0.15, "Vzz_axis": "towards a neighbouring C", "isotope": "79Br", "quadrupole_coupling_size_MHz": 563, "highest_NQR_line_MHz": 283}}}, "structure": {"cell": {"a": 5.522, "b": 7.122, "c": 17.891, "alpha": 100.07, "beta": 91.55, "gamma": 99.61}, "sites": [["C", "2i", 0.0919, 0.0654, 0.2005], ["C", "2i", -0.0221, 0.2287, 0.9304], ["C", "2i", 0.1196, 0.206, 0.2743], ["C", "2i", 0.0474, 0.7912, 0.5929], ["C", "2i", 0.0383, 0.3184, 0.6727], ["C", "2i", 0.1007, 0.7694, 0.4578], ["C", "2i", 0.1496, 0.7678, 0.3816], ["C", "2i", 0.1923, 0.773, 0.1283], ["C", "2i", 0.0918, 0.8442, 0.676], ["C", "2i", 0.1334, 0.3141, 0.5209], ["C", "2i", 0.0749, 0.9333, 0.8597], ["C", "2i", 0.2278, 0.9162, 0.1929], ["C", "2i", 0.1124, 0.0796, 0.9239], ["C", "2i", 0.2697, 0.4025, 0.6524], ["C", "2i", 0.3192, 0.4016, 0.5771], ["H", "2i", 0.117, 0.3544, 0.2657], ["H", "2i", 0.0077, 0.3208, 0.7324], ["H", "2i", 0.0057, 0.3427, 0.9799], ["H", "2i", 0.2938, 0.2076, 0.305], ["H", "2i", 0.3282, 0.8314, 0.3653], ["H", "2i", 0.3637, 0.9123, 0.2369], ["H", "2i", 0.2459, 0.0767, 0.9689], ["H", "2i", 0.4107, 0.468, 0.6968], ["H", "2i", 0.4973, 0.4686, 0.5619], ["O", "2i", 0.3185, 0.4986, 0.0646], ["O", "2i", 0.2946, 0.929, 0.702], ["O", "2i", 0.4617, 0.6099, 0.1807], ["N", "2i", 0.1571, 0.298, 0.4441], ["N", "2i", 0.334, 0.6167, 0.124], ["S", "2i", 0.2904, 0.8636, 0.5383], ["Br", "2i", 0.2537, 0.7277, 0.8572]], "relaxed_in": "r²SCAN+rVV10", "starting_structure": "a measured one from the Crystallography Open Database"}, "ground_state": {"method": "r²SCAN+rVV10", "program": "dft", "energy_above_hull_meV_per_atom": 381, "magnetic_order": "none"}, "notes_on_the_results": {"notes": ["By Löwdin's projections, Br's p orbital along the axis of Vzz holds 1.17 electrons, and the two across it 1.93 each on average. These counts move charge from anions to cations, so they compare only between sites with like neighbours, and to about 0.03 electron. In our tests such counts followed large changes of a gradient, but not always those of about 10%.", "Where the asymmetry is near 1, Vzz's sign and axis say little.", "The remaining notes are on the crystal's structure and ground state.", "The crystal's relaxation moved far from the starting structure.", "Its volume ends 6% smaller than in the measured structure from which it began. The calculation leaves out thermal and zero-point expansion."]}, "run_times": {"this_property": ["r²SCAN+rVV10 single point with electric field gradients (62 atoms, 60 k-points): 40 s on 16 vCPUs (Intel Xeon).", "r²SCAN+rVV10 single point (62 atoms, 60 k-points): 75 s on 16 vCPUs (Intel Xeon).", "Together these used 31 vCPU-minutes."]}}